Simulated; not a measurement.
{"property": "hyperfine couplings of a paramagnetic defect, as ESR and ENDOR would see them", "host": "rutile TiO₂", "formula": "TiO2", "defect": "Fe on a site of Ti", "symbol": "Fe_Ti", "charge": -2, "spin_S": "2", "method": "Every coupling is calculated by DFT, and not measured, in the plane-wave PAW program VASP 6.6.1 (a patched build), with the tensors as in Szász, Hornos, Marsman and Gali (Phys. Rev. B 88, 075202). Each is under its method's name: the screened hybrid HSE06; DD-PBE0, an unscreened hybrid with a share of 1/ε∞ = 0.143 of exact exchange (with ε∞ from r²SCAN in our DFT code); the meta-GGA r²SCAN; or the GGA PBEsol. With less exact exchange a trapped carrier tends to spread further. The cell has 144 sites, on r²SCAN's lattice from our DFT code, with the Γ point alone, a cutoff of 400 eV and the PAW files Fe_pv, O and Ti_sv. The starting structure and the spin came from an earlier search over sites, shapes and spins, in r²SCAN and HSE06 in our DFT code. HSE06 relaxed it at that spin, aiming at forces under 0.05 eV/Å. Each method was then made self-consistent at that one structure and spin, from HSE06's orbitals. The contact term includes VASP's perturbative term for the core's polarisation at Fe and O, which VASP finds with a GGA's potential in every method. No zero-field splitting is given, since this method can't give one for spins on heavier atoms or on separate anions. The calculation is scalar-relativistic, with no spin–orbit coupling, and so has no g shift and no orbital term. It has no vibrations either. Nuclear spins, moments and abundances are from EasySpin's table, after Stone (IAEA INDC(NDS)-0658 and 0650).", "lab_check": "For transition-metal guests' own nuclei, the method missed its check against 28 measured couplings: HSE06's median error in a coupling's size was 39%, with 8 within 30%. DD-PBE0's was 39%, r²SCAN's 51% and PBEsol's 48%. Even the 16 d³ and d⁵ ions of V to Fe, which have little orbital moment, were all too small in size in HSE06, by 30 to 57%. The 5 d⁷ and d⁸ ions of Co, Ni and Cu, whose orbital term is left out, were all too large, by 15 to 216%. For nuclei other than transition-metal guests' own, the method passed its check against 73 measured couplings of 45 centres: HSE06's median error in a coupling's size was 7%, with 65 within 30%. DD-PBE0's was 7%, r²SCAN's 10% and PBEsol's 19%. HSE06's median error in 16 measured quadrupole couplings' sizes was 8%, and 58 of 71 centres had the point group of their source's model. Signs weren't checked, and many of the measured values were read from abstracts or from others' tables. Another 8 measured centres have no finished calculation.", "known_error": "In tests in HSE06 on a few centres, the largest coupling of the atom with the most spin changed by up to 7% in a cell twice as large (5 centres, in SiC, AlN, Si₃N₄ and HfO₂), by up to 3% with a higher cutoff and finer grids (9 centres), and by under 1% when relaxed further (10). In the first two of those tests, weaker couplings changed by up to 11% and 6%. All of those were at the Γ point. For five more centres in smaller cells of InGaZnO₄, In₂O₃ and ZnO, three of them at a mean-value point, the higher cutoff and finer grids changed none by over 4%. In narrower gaps the spin reaches further, and the errors are larger: for Se⁺ in Si, in PBEsol, 512 sites on a mesh changed the nearest Si's coupling by about 20%, and a weaker one by over a factor of two. Each PAW file was tested on a few small radicals or free ions, against all-electron X2C in PySCF in the same functional, with the coupling's operator by our own code. Each isotope below has VASP's error in a for the worst test with s-like spin, and for the worst with pure p or d spin, whose a comes from polarisation alone, where there was such a test. Those errors are percentages of the all-electron HSE06 value, and a positive one lies on the side away from zero. With p or d spin, much of r²SCAN's and PBEsol's difference from HSE06 in a is this error in the core's treatment, so b and the atoms' spins compare the functionals more fairly. The field gradients weren't tested in that way. Quadrupole couplings of B, Zn, Ga, Ge and In may be somewhat off. Searching 47 defects again, with three times the random moves, found a state that was over 0.1 eV lower at 5 of their 154 stable charges (3%), all in oxides.", "definitions": "Couplings are for H = S·A·I, with the state's whole spin S, and include the sign of the isotope's magnetic moment. The isotropic part a is the contact term. The axial part b is half of the dipolar principal value of largest size, so an axial tensor has a + 2b along its axis and a − b across it. At g = 2, 28.0 MHz splits a line by 1 mT. Vzz is the electric field gradient's principal value of largest size, and η is |Vxx − Vyy|/|Vzz|. In the methods other than HSE06, b and Vzz are from the principal values whose axes lie nearest to HSE06's. An atom's spin is the net spin, in electrons, of all the space that is nearer to it than to any other atom, so a vacancy's is shared among its neighbours. The parts by angular momentum are those within its PAW sphere, which misses much of a diffuse orbital and can take in some of a neighbour's. Places are in Å from the defect's middle. They and the axes are in the Cartesian frame of the primitive cell below. A small v is a vacancy.", "notes": ["Spin lies in the d shell of Fe. Except in high-spin d⁵ and octahedral d³, the missing orbital term can change its couplings by up to a factor of three, or even their sign."], "structure_in_HSE06": {"in_words": "One Fe lies on a 6-fold site of Ti, with 6 O at 2.04 to 2.10 Å.", "atoms_as_element_x_y_z_spin": ["Fe 0.00 0.00 0.00 3.70", "O 1.44 1.44 0.00 0.04", "O -1.44 -1.44 0.00 0.04", "O -0.95 0.95 1.62 0.03", "O -0.95 0.95 -1.61 0.03", "O 0.95 -0.95 -1.61 0.03", "O 0.95 -0.95 1.62 0.03"]}, "spin_on_all_atoms_by_element": {"HSE06": {"Fe": 3.7, "O": 0.22, "Ti": 0.08}, "DD-PBE0": {"Fe": 3.66, "O": 0.26, "Ti": 0.08}, "r²SCAN": {"Fe": 3.7, "O": 0.3, "Ti": 0.0}, "PBEsol": {"Fe": 3.55, "O": 0.38, "Ti": 0.07}}, "isotopes": {"⁵⁷Fe": {"I": "1/2", "γ/2π_MHz/T": 1.379, "natural_abundance_percent": 2.119, "tests_on_radicals": {"with pure d spin": {"all_electron_a_in_HSE06_MHz": -40.0, "VASP's_error_percent": {"HSE06": -3, "r²SCAN": 23, "PBEsol": 2}}}}, "¹⁷O": {"I": "5/2", "γ/2π_MHz/T": -5.774, "Q_barn": -0.0256, "natural_abundance_percent": 0.038, "tests_on_radicals": {"with s-like spin": {"all_electron_a_in_HSE06_MHz": -275, "VASP's_error_percent": {"HSE06": 3, "r²SCAN": 15, "PBEsol": 6}}, "with pure p spin": {"all_electron_a_in_HSE06_MHz": -58.8, "VASP's_error_percent": {"HSE06": 5, "r²SCAN": 69, "PBEsol": 19}}, "VASP's_error_in_b_in_HSE06_percent": 2}}}, "about_the_shells": "No symmetry was imposed on the runs. The approximate point group has those of the crystal's operations that keep the nearby atoms within 0.07 Å (0.2 Å in a flexible network, if its bonds match), and the main spins and their couplings within 15%, in HSE06 or on a mesh if one was run. Spins and tensors are averaged over it, since the supercell and its k-point often have less symmetry than the defect. Where they split like nuclei by more than that, the group found is too low. A shell is the nuclei of one element that lie about as far from the defect's middle and whose principal values match within about 5% of the largest, by symmetry or by chance. Its values are their mean, and its place, neighbours and axis are those of one of them. Only the defect's own atoms, those with the most spin and the most strongly coupled are given, and none that lies nearly as close to the defect's image in the next cell. The values are for one frozen structure, whose spin can be gathered on fewer atoms than ESR finds. A real centre that hops or tunnels between like distortions shows their average, and one on another of the host's sites may differ.", "approximate_point_group": "D2h", "shells": [{"nucleus": "⁵⁷Fe", "count": 1, "role": "the defect's own and the one with the most spin in HSE06", "place_Å": "0.00 0.00 0.00", "neighbours": "6 O at 2.04 to 2.10 Å", "spin_on_each_atom": {"HSE06": 3.704, "DD-PBE0": 3.658, "r²SCAN": 3.7, "PBEsol": 3.55}, "spin_in_its_sphere_in_HSE06": {"s": 0.014, "p": 0.016, "d": 3.653}, "isotropic_a_MHz": {"HSE06": -22.1, "DD-PBE0": -20.9, "r²SCAN": -19.0, "PBEsol": -18.6}, "core's_part_of_a_in_HSE06_MHz": -31.5, "axial_b_MHz": {"HSE06": 5.25, "DD-PBE0": 4.92, "r²SCAN": 4.14, "PBEsol": 4.04}, "principal_values_in_HSE06_MHz": [-29.7, -25.0, -11.6], "axis_of_b_in_HSE06": "0.71 0.71 0.00"}, {"nucleus": "¹⁷O", "count": 2, "place_Å": "-1.44 -1.44 0.00", "from_the_nearest_atom_with_the_most_spin_Å": 2.04, "neighbours": "2 Ti at 1.88 Å and 1 Fe at 2.04 Å", "spin_on_each_atom": {"HSE06": 0.036, "DD-PBE0": 0.042, "r²SCAN": 0.048, "PBEsol": 0.058}, "spin_in_its_sphere_in_HSE06": {"s": 0.004, "p": 0.013}, "isotropic_a_MHz": {"HSE06": -10.4, "DD-PBE0": -10.7, "r²SCAN": -12.1, "PBEsol": -10.6}, "core's_part_of_a_in_HSE06_MHz": 0.46, "axial_b_MHz": {"HSE06": -0.95, "DD-PBE0": -0.95, "r²SCAN": -1.09, "PBEsol": -0.93}, "principal_values_in_HSE06_MHz": [-12.3, -9.47, -9.47], "axis_of_b_in_HSE06": "0.71 0.71 0.00", "quadrupole_coupling_eQVzz/h_MHz": {"HSE06": -1.59, "DD-PBE0": -1.7, "r²SCAN": -1.74, "PBEsol": -1.9}, "η_in_HSE06": 0.83}, {"nucleus": "¹⁷O", "count": 4, "place_Å": "-0.95 0.95 1.62", "from_the_nearest_atom_with_the_most_spin_Å": 2.1, "neighbours": "2 Ti at 1.86 Å and 1 Fe at 2.10 Å", "spin_on_each_atom": {"HSE06": 0.034, "DD-PBE0": 0.038, "r²SCAN": 0.044, "PBEsol": 0.054}, "spin_in_its_sphere_in_HSE06": {"s": 0.004, "p": 0.023}, "isotropic_a_MHz": {"HSE06": -9.31, "DD-PBE0": -9.33, "r²SCAN": -10.4, "PBEsol": -9.01}, "core's_part_of_a_in_HSE06_MHz": 0.95, "axial_b_MHz": {"HSE06": -1.49, "DD-PBE0": -1.52, "r²SCAN": -1.63, "PBEsol": -1.6}, "principal_values_in_HSE06_MHz": [-12.3, -8.33, -7.32], "axis_of_b_in_HSE06": "-0.42 0.42 0.81", "quadrupole_coupling_eQVzz/h_MHz": {"HSE06": 1.25, "DD-PBE0": 1.14, "r²SCAN": 1.11, "PBEsol": 0.95}, "η_in_HSE06": 0.78}], "agreement_between_methods": {"about": "Each is against HSE06. The overlap is 1 − Σ|s − s′|/Σ(|s| + |s′|) over all atoms, and is 1 where their spins are the same. The counts and the mean are over the shells above that have a principal value of 5 MHz or more in HSE06, and the mean is of the changes' sizes, in the principal value whose axis lies nearest to that of HSE06's largest.", "DD-PBE0": {"overlap_of_the_atoms'_spins": 0.98, "shells_with_the_same_sign_of_a": "3 of 3", "same_strongest_shell": true, "mean_change_in_the_largest_principal_value_percent": 3}, "r²SCAN": {"overlap_of_the_atoms'_spins": 0.98, "shells_with_the_same_sign_of_a": "3 of 3", "same_strongest_shell": true, "mean_change_in_the_largest_principal_value_percent": 14}, "PBEsol": {"overlap_of_the_atoms'_spins": 0.94, "shells_with_the_same_sign_of_a": "3 of 3", "same_strongest_shell": true, "mean_change_in_the_largest_principal_value_percent": 6}}, "host_crystal": {"space_group": "P4_2/mnm", "primitive_cell_Å": ["0.0000 0.0000 2.9532", "4.5962 0.0000 0.0000", "0.0000 4.5962 0.0000"], "supercell_matrix": [[3, 0, 2], [-3, 2, 0], [-3, 0, 2]], "nearest_image_Å": 12.8}, "run_times": ["a rough start in PBEsol or PBEsol+U, an HSE06 relaxation, and the couplings in HSE06 and then in the three other methods, in VASP (144 atoms): 7,547 s on 16 vCPUs (AMD EPYC)."]}